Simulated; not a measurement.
{"formula": "YVPt2Sn2", "space_group": "Pmn2_1", "property": "Bader charges", "method": {"name": "r²SCAN, with Bader's analysis of the density", "program": "our DFT code", "known_error": "In our tests on over 100 crystals, our DFT code's and VASP's mean charges of an element differed by 0.01 e in the median, and by about 0.3 e at most, in perchlorates, where our DFT code's match a calculation with all the electrons."}, "notes": ["Sites are numbered by element in the order of the structure's list, and are given only where an element's atoms differ by 0.05 e or more.", "A Bader charge is not an oxidation state: in a salt it's usually smaller, and in an alloy it also counts how the atoms share the space.", "Our own script averages the atoms' charges, and gives any maximum of the density on a bond between two like atoms of a non-metal or metalloid to those atoms.", "The values leave out spin–orbit coupling.", "The remaining notes are on the crystal's structure and ground state.", "In an intermetallic compound, boride, carbide or silicide of a transition metal, the gap in r²SCAN can be too wide as well as too narrow."], "values": {"mean_charges_e": {"Y": 1.73, "V": 1.28, "Pt": -1.74, "Sn": 0.23}, "charges_of_unlike_sites_e": {"Pt1": -1.71, "Pt2": -1.77, "Sn1": 0.09, "Sn2": 0.37}, "mean_basin_volumes_Å3": {"Y": 15.2, "V": 11.9, "Pt": 27.0, "Sn": 23.3}}, "structure": {"cell": {"a": 4.481, "b": 8.932, "c": 6.383}, "sites": [["Y", "2a", 0, 0.1227, 0], ["V", "2a", 0, 0.62, 0.0131], ["Pt", "2a", 0, 0.3926, 0.2721], ["Pt", "2a", 0, 0.846, 0.2325], ["Sn", "2a", 0, 0.1343, 0.4928], ["Sn", "2a", 0, 0.6209, 0.5309]], "relaxed_in": "r²SCAN", "starting_structure": "a calculated one from the Open Quantum Materials Database"}, "ground_state": {"method": "r²SCAN", "program": "our DFT code", "energy_above_hull_meV_per_atom": 37, "magnetic_order": "none"}, "run_times": {"this_property": ["Our DFT code, r²SCAN single point with Bader charges (12 atoms, 144 k-points): 54 s on 4 vCPUs (AMD EPYC)."]}}